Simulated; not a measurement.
{"step": "CN* → C* + N*", "covered_by": "CHC*, 4 in the cell, or 3.7 a nm²", "face": "Ir(211)", "about": "Part of a network of reactions for the thermal atomic layer deposition of Ir on itself. The slab was cut from the crystal at rev-vdW-DF2's lattice (a = 3.859 Å), and is 8.5 Å thick, with its lowest 50% of atoms held. It has (111) terraces three atoms wide, between (100) steps. In rev-vdW-DF2's tests of this slab with Cl, CO and an adatom, a finer k-mesh than the energies' moved an energy of adsorption by up to 0.008 eV (0.4%), a wider cell (where the site was the same) by 0.009 eV (0.5%), and more held layers by 0.02 eV (1.2%), where the percentages are of those energies' mean size.", "method": "Plane-wave PAW DFT in our DFT code. rev-vdW-DF2 made the structures and vibrations, from starts that learned potentials proposed, and r²SCAN+rVV10, optB88-vdW and RPBE are single points on those structures. optB88-vdW is close kin to rev-vdW-DF2, so their agreement shows little. RPBE has no dispersion, so it binds large fragments too weakly, to the slab and to each other. A star marks what is adsorbed. Energies are electronic, with no zero-point energy unless they say so. PET-MAD ran with D3 dispersion. The slab is Ir72, with its lowest 36 atoms held, in a cell of 1.09 nm² by 25 Å, with a dipole correction. Its k-mesh is 2×2 shifted for structures and 3×3 shifted for energies, which are extrapolated from a Gaussian smearing of 0.2 eV. Each energy had a search for lower electronic states. rev-vdW-DF2's also tested for a magnet, and the other methods have spin only where it found one. In a bond or a structure the slab's atoms are marked (s) and the layer's (l), and z is from the slab's highest atom under the layer alone. Atoms count as bonded within 1.22 times the sum of their covalent radii plus 0.1 Å, and hollows of different stacking aren't told apart. Wavenumbers are with the slab held still, so by the reduced mass the stretch of a bond to one of its atoms is too low, by up to about half where that atom is much the lighter. The layer is held still too, so the stretch of a heavy atom's bond to one of its light atoms can be several times too low. The layer's copies are spectators, and whatever the equation names is added to them. Every structure has that same count, which stay whole on the slab but are arranged anew, and its energy is taken against the layer alone, as its own search arranged it, which needn't be the lowest way. What is added can squeeze the spectators into the rest of a small cell, which can cost more than on a wide face at this coverage. Only a metal atom that is added, bare or in a complex, may bond to spectators, and not if one of its ligands is their like. Any other bond to one counts as another species, and so as another step. Whether such a layer would form, or last at a process's temperature, isn't tested here. Each reactant and product is at its lowest found, in a cell of its own with the whole layer.", "the_layer_alone_in_rev-vdW-DF2": {"copies_by_their_bonds": {"C to 2 Ir; C to 3 Ir": 4}}, "search": "The learned potential PET-MAD began 18 scans and 40 guesses with the bonds half made, tried tops in 64 further arrangements of the spectators, and refined the lowest. Another search began from a low pose of CN* that DFT had relaxed, and DFT also tried pulling that apart. DFT tried only the lowest few paths, and a lower one may exist. Moves between sites, of the spectators too, are taken to be faster than the step.", "known_errors": ["Against 15 barriers of small molecules on Ru, Rh, Ir and NiAl, derived from measurements (three are those of functionals that match molecular beams, one of them RPBE), the mean absolute error was 0.41 eV (46% of the mean size) in rev-vdW-DF2, 0.50 (55%) in r²SCAN+rVV10, 0.35 (39%) in optB88-vdW and 0.16 (18%) in RPBE. On average rev-vdW-DF2 put the 7 from the gas 0.56 eV (77%) too low, the 5 splittings on the surface 0.29 eV (31%) too low and the 3 recombinations 0.28 eV (22%) too high. In rev-vdW-DF2, 29 differences between them of over 0.2 eV (0.87 on average) were 58% off, and 86% had the right sign. So rev-vdW-DF2 missed our pass mark (0.2 eV and 25%, with differences under 50% off and 85% right in sign). RPBE met it. Trends between faces are barely tested. No measured case had a halogen, a precursor or a large ligand, or was on Mo or a silicide.", "That check is of clean faces. Among spectators only two values were checked, water's binding among O on Ru and CO's barrier to burning among O on Rh (with 0.44 of a layer, against the measured 0.5), and the mean absolute error was 0.18 eV (20% of the mean size) in rev-vdW-DF2, 0.33 (37%) in r²SCAN+rVV10, 0.18 (21%) in optB88-vdW and 0.27 (30%) in RPBE. These are too few for a pass.", "A lower arrangement may exist. A fragment that is no step's reactant has seldom had such a start.", "Of 161 random states and tops on covered faces, a search twice as long from another seed found one lower by over 0.1 eV for 29 (18%), by 1.12 eV at most, and only a higher one for 25. It found one for 1 of the 2 that had none.", "In 14 random cases with no spin in the narrower cells, VASP's r²SCAN+rVV10 gave the saddles' heights over their two ends within 0.008 eV of this program's on average (1.0% of their mean size), and 0.04 eV at worst."], "outcome": "The top is a saddle that was converged on DFT's forces, with a negative curvature along its mode. DFT relaxations from its two sides gave the structures before and after it. Those could stop at 0.05 eV/Å, so either may be a shelf and no true minimum.", "top_above_the_reactants_eV": {"covered": {"rev-vdW-DF2": 2.06, "r²SCAN+rVV10": 2.16, "optB88-vdW": 2.13, "RPBE": 2.17, "range": "0.11 eV, 5% of their mean size (0.10 eV without RPBE)"}, "clean": {"rev-vdW-DF2": 1.18, "r²SCAN+rVV10": 1.2, "optB88-vdW": 1.16, "RPBE": 1.14}}, "top_above_the_products_eV": {"covered": {"rev-vdW-DF2": 1.48, "r²SCAN+rVV10": 1.58, "optB88-vdW": 1.42, "RPBE": 1.37, "range": "0.21 eV, 14% of their mean size (0.16 eV without RPBE)"}, "clean": {"rev-vdW-DF2": 1.28, "r²SCAN+rVV10": 1.38, "optB88-vdW": 1.32, "RPBE": 1.41}}, "reaction_energy_eV": {"covered": {"rev-vdW-DF2": 0.58, "r²SCAN+rVV10": 0.58, "optB88-vdW": 0.71, "RPBE": 0.8, "range": "0.22 eV, 33% of their mean size (0.13 eV without RPBE)", "signs": "agree"}, "clean": {"rev-vdW-DF2": -0.1, "r²SCAN+rVV10": -0.18, "optB88-vdW": -0.16, "RPBE": -0.27}}, "rise_of_the_top_from_the_clean_face_eV": {"rev-vdW-DF2": 1.38, "r²SCAN+rVV10": 1.48, "optB88-vdW": 1.31, "RPBE": 1.25, "range": "0.23 eV, 17% of their mean size (0.17 eV without RPBE)", "signs": "agree"}, "rates": {"about": "By transition-state theory, at kT/h over the highest in free energy of the top and the two sides, with no tunnelling, diffusion or count of equivalent paths. Where two fragments meet, a constant is per site, and is to be multiplied by both coverages. The adsorbate's atoms vibrate harmonically on a rigid slab, with imaginary modes and those under 50 cm⁻¹ raised to that, which understates the entropy of what is loosely bound. They leave out the layer's own vibrations and the entropy of its arrangements.", "°C": [200, 300, 400], "forward": {"rev-vdW-DF2_zero_point_change_to_the_top_eV": -0.05, "rev-vdW-DF2_prefactor_over_the_top_at_300_°C_per_s": "1.3e+12", "log10_rate_constant_per_s": {"rev-vdW-DF2": [-9.3, -5.5, -2.9], "r²SCAN+rVV10": [-10.4, -6.4, -3.7], "optB88-vdW": [-10.0, -6.2, -3.5], "RPBE": [-10.5, -6.5, -3.8], "range": [1.2, 1.0, 0.9], "range_without_RPBE": [1.1, 0.9, 0.8]}}, "backward": {"rev-vdW-DF2_zero_point_change_to_the_top_eV": -0.04, "rev-vdW-DF2_prefactor_over_the_top_at_300_°C_per_s": "9.2e+12", "log10_rate_constant_per_s": {"rev-vdW-DF2": [-2.4, 0.3, 2.2], "r²SCAN+rVV10": [-3.5, -0.6, 1.4], "optB88-vdW": [-1.8, 0.8, 2.6], "RPBE": [-1.3, 1.3, 3.0], "range": [2.2, 1.9, 1.6], "range_without_RPBE": [1.7, 1.4, 1.2]}}}, "in_rev-vdW-DF2": {"apart": {"CN*": "C to 2 Ir; N to 1 Ir", "C*": "C to 3 Ir", "N*": "N to 3 Ir"}, "along_the_path": {"before": {"eV_against_the_top_on_the_structures_mesh": -1.39, "parting_C1–N2_Å": 1.33, "bonded": "C to 3 Ir; N to 2 Ir"}, "top": {"eV_against_the_top_on_the_structures_mesh": 0.0, "parting_C1–N2_Å": 2.2, "bonded": "C to 3 Ir; N to 2 Ir"}, "after": {"eV_against_the_top_on_the_structures_mesh": -0.3, "parting_C1–N2_Å": 3.01, "bonded": "C to 3 Ir; N to 2 Ir"}}, "at_the_top": {"bonds_to_the_slab_Å": {"C1–Ir(s)": [1.93, 1.98, 2.06], "N2–Ir(s)": [1.85, 1.95]}, "bader_charge_e": -1.01, "bader_charges_e": {"C1": -0.35, "N2": -0.66}, "work_function_eV": {"the_layer_alone": 4.77, "with_it": 4.76}, "wavenumbers_cm-1": "303i 429 447 486 525 614", "to_the_nearest_spectators_Å": ["C1–C(l) 2.91", "C1–C(l) 3.82", "N2–C(l) 4.99"], "structure_Å": "C1 0.00 0.00 -0.11; N2 -1.20 -1.49 0.96; Ir(s) -1.30 0.47 -1.53; Ir(s) 0.84 -1.27 -1.49; Ir(s) 1.24 1.33 -0.75; Ir(s) -2.73 -1.23 -0.05; Ir(s) -0.48 -3.04 0.02; C(l) 2.19 -1.92 -0.02; C(l) -0.36 3.66 0.91; C(l) -4.29 -5.28 -0.04"}}, "run_times": ["a search for a fragment's layers with the learned potential PET-MAD (108 atoms): 3,135 s on 16 vCPUs (AMD EPYC).", "anneals by molecular dynamics, and relaxations with a learned potential, and not DFT (84 atoms): 83 s on one shared H100.", "relaxations with a learned potential, and not DFT (84 atoms): 1 s on one shared H100.", "rev-vdW-DF2 relaxation of a slab in our DFT code, 5 runs (84 atoms): 109 to 183 s each on 16 vCPUs (AMD EPYC, Intel Xeon).", "rev-vdW-DF2 single point on a slab in our DFT code, with a search for lower electronic states, 4 runs (84 to 86 atoms): 45 to 681 s each on 16 vCPUs (AMD EPYC, Intel Xeon).", "a search for a fragment's poses with the learned potential PET-MAD (74 atoms): 147 s on 16 vCPUs (AMD EPYC).", "a search for a step's saddles with the learned potential PET-MAD, 3 runs (74 to 86 atoms): 435 to 615 s each on 16 vCPUs (AMD EPYC, Intel Xeon).", "a search for a fragment's poses among spectators with the learned potential PET-MAD (86 atoms): 333 s on 16 vCPUs (AMD EPYC).", "rev-vdW-DF2 search for a saddle and its ends in our DFT code, with the learned potential PET-MAD choosing the steps, 3 runs (86 atoms): 600 to 5,009 s each on 16 vCPUs (AMD EPYC, Intel Xeon).", "r²SCAN+rVV10 single point on a slab in our DFT code, with a search for lower electronic states, 2 runs (84 to 86 atoms): 193 to 376 s each on 16 vCPUs (AMD EPYC, Intel Xeon).", "optB88-vdW single point on a slab in our DFT code, with a search for lower electronic states, 2 runs (84 to 86 atoms): 180 to 197 s each on 16 vCPUs (Intel Xeon).", "RPBE single point on a slab in our DFT code, with a search for lower electronic states, 2 runs (84 to 86 atoms): 50 to 67 s each on 16 vCPUs (AMD EPYC).", "rev-vdW-DF2 force constants of an adsorbate by finite differences in our DFT code (86 atoms): 571 s on 16 vCPUs (Intel Xeon)."]}